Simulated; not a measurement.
{"formula": "Sr4CaF10", "space_group": "I4/m", "property": "band gap", "method": {"name": "HSE06, without phonons or spin–orbit coupling, but for the values that name the coupling", "program": "dft"}, "notes": ["Coordinates of k are in the reciprocal axes of the conventional cell."], "values": {"band_gap_eV": 9.06, "gap_type": "indirect", "valence_top_at": "zone-boundary point k = (1, 0, 0)", "conduction_bottom_at": "Γ", "least_direct_gap_eV": 9.19, "least_direct_gap_at": "Γ", "band_gap_with_spin_orbit_eV": 9.06}, "structure": {"cell": {"a": 9.046, "c": 5.725}, "sites": [["Sr", "8h", 0.2021, 0.3993, 0], ["Ca", "2a", 0, 0, 0], ["F", "4d", 0, 0.5, 0.25], ["F", "16i", 0.0975, 0.194, 0.2422]], "relaxed_in": "r²SCAN", "starting_structure": "a calculated one from the Alexandria database"}, "ground_state": {"method": "r²SCAN", "program": "dft", "energy_above_hull_meV_per_atom": 8, "band_gap_eV": 7.64, "magnetic_order": "none"}, "notes_on_the_results": {"notes": ["Spin–orbit coupling doesn't change the gap in r²SCAN on this structure, and so is taken not to change HSE06's."], "on_the_method": {"known_error": "In our tests on 19 halides to which it gave over 6 eV, HSE06 was 2 eV narrower than the measured gap on average."}}, "run_times": {"this_property": ["HSE06 single point with band energies (15 atoms, 24 k-points, bands at 1 k-point): 14 s on 16 vCPUs (AMD EPYC).", "r²SCAN+SOC single point with band energies (15 atoms, 45 k-points, with a search for the band edges over many further k-points): 15 s on 16 vCPUs (AMD EPYC).", "Together these used 7.7 vCPU-minutes.", "Of these, the runs added for a study of the band edges with spin–orbit coupling (methods run: r²SCAN+SOC) used 4.0 vCPU-minutes.", "A calculation may also rest on runs that weren't added for it."]}}